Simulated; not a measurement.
{"formula": "C4H10O6Zn", "space_group": "C2/c", "property": "spin–orbit splittings at the band edges", "method": {"name": "r²SCAN with spin–orbit coupling", "program": "dft", "known_error": "In our tests on 11 semiconductors with no atom heavier than tellurium, r²SCAN's split-off energies were typically 5% under the measured ones (in Carrier and Wei, arXiv:cond-mat/0403409), while its gaps are usually too narrow, and its spin splittings have had only one test against measurement (Sakano et al., arXiv:1205.3005)."}, "notes": ["The bands, and so the gap, were made self-consistent with spin–orbit coupling, with no atom moved.", "The crystal has an inversion, which with time reversal keeps every level twofold, so no band's spins are split.", "Coordinates of k are in the reciprocal axes of the conventional cell.", "The remaining notes are on the crystal's structure and ground state.", "In a crystal of molecules, the gap in r²SCAN+rVV10 was typically 35 to 45% narrower than by G₀W₀ in our tests."], "structure": {"cell": {"a": 13.796, "b": 5.242, "c": 10.86, "beta": 102.13}, "sites": [["Zn", "4e", 0, 0.1368, 0.25], ["H", "8f", 0.0794, 0.1445, 0.9415], ["H", "8f", 0.101, 0.2766, 0.8186], ["H", "8f", 0.1624, 0.2128, 0.6193], ["H", "8f", 0.1471, 0.4088, 0.4824], ["H", "8f", 0.2475, 0.4601, 0.6116], ["C", "8f", 0.1099, 0.4121, 0.1444], ["C", "8f", 0.1692, 0.4059, 0.5846], ["O", "8f", 0.0638, 0.2257, 0.0845], ["O", "8f", 0.0927, 0.1081, 0.8569], ["O", "8f", 0.1055, 0.4403, 0.2594]], "relaxed_in": "r²SCAN+rVV10", "starting_structure": "a measured one from the Crystallography Open Database"}, "values": {"r²SCAN_gap_without_the_coupling_eV": 5.61, "r²SCAN_gap_with_the_coupling_eV": 5.61, "valence_top_at": "zone-boundary point k = (1, 0, 0)", "conduction_bottom_at": "near k = (0.01, 0.11, 0)", "valence_spin_splitting_meV": 0, "valence_spin_splitting_coefficient_α_eV_Å": 0, "conduction_spin_splitting_meV": 0, "conduction_spin_splitting_coefficient_α_eV_Å": 0}, "ground_state": {"method": "r²SCAN+rVV10", "program": "dft", "energy_above_hull_meV_per_atom": 71, "magnetic_order": "none"}, "notes_on_the_results": {"notes": ["Without the coupling, neither edge is a threefold level that lies clear of the other bands, so no split-off energy is given.", "The remaining notes are on the crystal's structure and ground state.", "Its volume ends 7% smaller than in the measured structure from which it began. The calculation leaves out thermal and zero-point expansion."]}, "run_times": {"this_property": ["r²SCAN single point (42 atoms, 30 k-points): 15 s on 4 vCPUs (Intel Xeon).", "r²SCAN single point (42 atoms, 98 k-points): 17 s on 16 vCPUs (Intel Xeon).", "r²SCAN single point with band energies, 4 runs (42 atoms, 30 k-points): from 7 s (bands at 31 k-points) to 16 s (bands at 79 k-points) on 16 vCPUs, summing to 45 s.", "r²SCAN+SOC single point with band energies (42 atoms, 30 k-points, with a search for the band edges over many further k-points): 32 s on 16 vCPUs (Intel Xeon).", "Together these used 26 vCPU-minutes."]}}